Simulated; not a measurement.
{"formula": "La5Cu2Au", "space_group": "I4/mcm", "property": "electric field gradients and quadrupole couplings", "method": {"name": "r²SCAN", "program": "dft", "known_error": "In our tests on 74 crystals, none a known magnet or with a U, 83 quadrupole couplings lay typically 10% from the measured ones, but small ones can be far off, and in four salts with nearly degenerate d orbitals Fe's Mössbauer splittings were mostly 1.6 to 3 times too large."}, "notes": ["The gradients are for atoms at rest. Vzz is the tensor's principal value of largest size. A coupling is the size of eQVzz/h, for the isotope's tabulated quadrupole moment Q (Stone, IAEA, INDC(NDS)-0833, 2021). A site's number counts its element's sites in the structure's order. The gradients are calculated with harder PAW data than usual, which can change the gradients at elements other than Au by about a tenth.", "Spin–orbit coupling is left out, which can move the gradients at and beside Au. In our tests it moved some heavy elements' by next to nothing, and Bi's in Bi₂Se₃ by over half.", "The gradients are those of the magnetic state, whose order, uneven filling of the orbitals or slight distortion can give a site a gradient or an asymmetry that the structure's symmetry forbids. Where it makes a site's atoms differ, the largest is given. An NQR line leaves out the hyperfine field of that order, which would split it."], "caution": "Some of these results are doubtful; see the notes after them.", "structure": {"cell": {"a": 7.489, "c": 16.144}, "sites": [["La", "4c", 0, 0, 0], ["La", "16l", 0.1676, 0.6676, 0.1483], ["Cu", "8h", 0.3826, 0.8826, 0], ["Au", "4a", 0, 0, 0.25]], "relaxed_in": "r²SCAN", "starting_structure": "a calculated one from the Alexandria database"}, "values": {"sites": {"La1": {"Vzz_1e21_V_per_m2": 8.54, "asymmetry": 0.0, "isotope": "139La", "quadrupole_coupling_size_MHz": 42.5, "highest_NQR_line_MHz": 9.11}, "La2": {"Vzz_1e21_V_per_m2": 6.78, "asymmetry": 0.3, "isotope": "139La", "quadrupole_coupling_size_MHz": 33.8, "highest_NQR_line_MHz": 7.17}, "Cu": {"Vzz_1e21_V_per_m2": 5.24, "asymmetry": 0.33, "isotope": "63Cu", "quadrupole_coupling_size_MHz": 27.9, "highest_NQR_line_MHz": 14.2}}}, "ground_state": {"method": "r²SCAN", "program": "dft", "energy_above_hull_meV_per_atom": 47, "magnetic_order": "ferromagnetic", "kind_of_order_is_decided_in_this_method": false}, "notes_on_the_results": {"notes": ["By Löwdin's projections, Au's d orbitals hold 9.54 electrons, and dxy + dx²−y² − (dxz + dyz)/2 − dz² is −0.01, with z along the axis of Vzz. These counts move charge from anions to cations, so they compare only between sites with like neighbours, and to about 0.03 electron. A positive imbalance makes Vzz more positive, but uneven p orbitals, which aren't counted, often outweigh it.", "At La1, La2 and Cu, a coarser mesh of k-points may change the gradient by up to a quarter, or by 0.04 × 10²¹ V/m² where it is small.", "The remaining notes are on the crystal's structure and ground state.", "The magnetic order is undecided, since the lowest states are too close to rank with confidence. DFT often gives a metal weak moments that the real one lacks, so this one's may not be real."]}, "run_times": {"this_property": ["r²SCAN single point with electric field gradients, 2 runs (16 atoms, spin-polarised, 800 eV cutoff): 2.3 min (200 k-points) and 5.0 min (400 k-points) on 16 vCPUs (AMD EPYC).", "r²SCAN single point (16 atoms, 200 k-points, spin-polarised): 88 s on 16 vCPUs (AMD EPYC).", "Together these used 2.3 vCPU-hours."]}}